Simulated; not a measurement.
{"formula": "C30H22N2S6", "space_group": "P-1", "property": "effective masses", "method": {"name": "r²SCAN+rVV10 without spin–orbit coupling or phonons, as the bare bands' conductivity masses, averaged over each edge's carriers at 300 K", "program": "The DFT code and BoltzTraP2 26.3.1"}, "notes": ["A carrier's mass is the harmonic mean over directions.", "The distance to the next band is the least at one k-point, among the states within 0.1 eV of the edge."], "caution": "Some of these results are doubtful; see the notes after them.", "values": {"electron_mass_mₑ": 1.6, "electron_masses_by_direction_mₑ": {"at 2° from a": 0.64, "at 2° from b": 3.4, "normal to the ab plane": 22}, "electron_density_of_states_mass_mₑ": 2.1, "effective_density_of_conduction_states_at_300_K_per_cm3": 7.7e+19, "conduction_bottom_at": "Γ", "distance_to_the_next_conduction_band_eV": 1.41, "hole_mass_mₑ": 3.6, "hole_masses_by_direction_mₑ": {"at 5° from a": 2.0, "at 8° from b": 3.4, "normal to the ab plane": 40}, "hole_density_of_states_mass_mₑ": 3.4, "effective_density_of_valence_states_at_300_K_per_cm3": 1.6e+20, "valence_top_at": "Γ", "distance_to_the_next_valence_band_eV": 0.71}, "structure": {"cell": {"a": 7.263, "b": 8.115, "c": 11.628, "alpha": 69.03, "beta": 77.05, "gamma": 92.85}, "sites": [["C", "2i", 0.0132, 0.4451, 0.2154], ["C", "2i", 0.0912, 0.3154, 0.2949], ["C", "2i", 0.1205, 0.5514, 0.0918], ["C", "2i", 0.1516, 0.852, 0.2478], ["C", "2i", 0.281, 0.2888, 0.2533], ["C", "2i", 0.2925, 0.614, 0.3882], ["C", "2i", 0.3072, 0.5286, 0.0452], ["C", "2i", 0.3457, 0.7684, 0.8311], ["C", "2i", 0.3693, 0.6735, 0.4802], ["C", "2i", 0.3636, 0.1583, 0.3355], ["C", "2i", 0.3907, 0.3948, 0.1267], ["C", "2i", 0.419, 0.6361, 0.9154], ["C", "2i", 0.4328, 0.9591, 0.0575], ["C", "2i", 0.4524, 0.869, 0.7065], ["C", "2i", 0.4633, 0.817, 0.1666], ["H", "2i", 0.0106, 0.2333, 0.3913], ["H", "2i", 0.0533, 0.6522, 0.0322], ["H", "2i", 0.1324, 0.5343, 0.7525], ["H", "2i", 0.1432, 0.5553, 0.4286], ["H", "2i", 0.2024, 0.7968, 0.8603], ["H", "2i", 0.2934, 0.7765, 0.5006], ["H", "2i", 0.278, 0.0805, 0.4316], ["H", "2i", 0.3496, 0.5591, 0.5696], ["H", "2i", 0.3737, 0.5164, 0.3639], ["H", "2i", 0.3876, 0.9695, 0.6446], ["H", "2i", 0.5213, 0.7248, 0.4422], ["N", "2i", 0.3018, 0.7608, 0.2674], ["S", "2i", 0.055, 0.1761, 0.6488], ["S", "2i", 0.2024, 0.0116, 0.0919], ["S", "2i", 0.3346, 0.2657, 0.8269]], "relaxed_in": "r²SCAN+rVV10", "starting_structure": "a measured one from the Crystallography Open Database"}, "ground_state": {"method": "r²SCAN+rVV10", "program": "dft", "energy_above_hull_meV_per_atom": 162, "magnetic_order": "none"}, "notes_on_the_results": {"notes": ["The gap of these bands, 0.24 eV, is well under HSE06's with spin–orbit coupling, 0.58, so their edges may be other states than the real ones, or have other shapes.", "The remaining notes are on the crystal's structure and ground state.", "Its volume ends 6% smaller than in the measured structure from which it began. The calculation leaves out thermal and zero-point expansion.", "In r²SCAN+rVV10, a gap as narrow as this crystal's is often half the real one, or less."], "on_the_method": {"known_error": "We have no test on crystals of molecules or on bands as narrow as its holes', whose masses depend strongly on the functional, and whose real carriers often hop as small polarons."}}, "run_times": {"this_property": ["r²SCAN+rVV10 single point with band energies, 5 runs (60 atoms, 48 k-points): from 45 s to 2.0 min (both of those: bands at 320 k-points) on 16 vCPUs, summing to 6.0 min.", "BoltzTraP2, band interpolation and Boltzmann transport (60 atoms, 2 bands, 503 irreducible k-points): 4 s on 4 vCPUs (AMD EPYC).", "Together these used 97 vCPU-minutes."]}}